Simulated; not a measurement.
{"material": "amorphous SiO₂/largely crystalline HfO₂ with an oxide layer of 75% Tc and 25% Ba", "family": "dipole layers between amorphous silica and largely crystalline hafnia", "design": {"dopant": "Tc", "codopant": "Ba", "share": 25}, "added_cations_1e14_per_cm2": {"Ba": 1.81, "Tc": 5.44}, "method": "Learned potentials made this structure. NEP89 quenched the two films, and PET-MAD relaxed them, and then, with every mass set to 25 u, melted the middle of the stack at 5000 K, held it at 3200 K for 4.5 ps, cooled it to 1400 K in 9 ps and then to 100 K, and relaxed it. r²SCAN at 500 eV (PAW, Γ point, dipole correction) then relaxed it for up to 12 steps, towards 0.12 eV/Å. Atoms tagged 0 stayed where the potentials put them, and those tagged 2 moved as one body. The undoped stacks' and crystalline oxides' values were calculated beforehand in the DFT code, with the same PAW files. A threshold shift is the vacuum step of a blank, which is the same stack with a layer of HfO₂, less this stack's. In trials with Tc alone, no chain of bonds joined the silica to the hafnia in 8 of 11 cells. The shift of such a cell is that of two separate faces with the oxide between them, and not of a bonded gate stack.", "check_against_measurements": "This method missed its check: for six elements, differences between mean shifts were 0.32 V off, where 0.25 was allowed and predicting no change gives 0.44. That supports a large change's direction, and not its size. The other quantities are unchecked. No measured shift was compared for Ba. No measured shift was compared for Tc.", "limits": "There is no silicon channel, gate metal or fixed charge, and the layer was put at the interface by hand. The potentials have no explicit long-range electrostatics. PET-MAD's energies favour large dipoles more than r²SCAN's do, so it probably exaggerates differences between layers. The slab's free faces can set its gap. The melt's height is fixed by an assumed volume for each oxide, which the added thickness mostly repeats.", "note": "This is one small glass. Its step scatters from glass to glass by 0.6 to 1.2 V, depending on the layer, so only the mean of many is a prediction. A state's shares are as the DFT code divides it among the atoms, and another division would give other shares.", "zero_of_the_shifts": "The blank only adds HfO₂ to HfO₂, which should shift nothing, yet its vacuum step lies 0.26 ± 0.05 V from that of the stack with no layer, for an unknown cause. So the zero of these shifts is unsure by about that much, and those from the blank were mostly more negative than the measured ones.", "r2SCAN": {"vacuum_step_hafnia_less_silica_eV": -2.042, "slab_gap_eV": 0.989, "highest_filled_state_shares": {"O": 0.94, "Si": 0.0, "Hf": 0.05, "Tc": 0.0, "Ba": 0.01}, "lowest_empty_state_shares": {"O": 0.46, "Si": 0.0, "Hf": 0.03, "Tc": 0.51, "Ba": 0.0}, "threshold_shift_V": 1.126, "largest_force_left_eV_per_angstrom": 0.205, "dopants": {"Ba": {"effective_coordination_number": 7.48, "oxygen_bond_angstrom": 2.751, "share_of_its_oxygens_on_Si": 0.0, "share_of_its_oxygens_on_Hf": 0.56}, "Tc": {"effective_coordination_number": 4.01, "oxygen_bond_angstrom": 1.724, "share_of_its_oxygens_on_Si": 0.0, "share_of_its_oxygens_on_Hf": 0.4}}, "Si_O_Si_bridges": 48, "oxygens_on_one_Si": 0, "O_O_bonds": 0}, "structure_from_the_learned_potentials": {"cell_angstrom": [10.5, 10.5, 32.0], "elements": "O O O O O O O O O O Si O O Si O Si O Si Si Si O O Si O Si Si O O O O O O O O O Si Si Si Si O O O O Si Si Si Si O O O O O O Si O Si Si Si O Si Si O O O Si O O O O O O O O O Hf O O Hf O O O O Hf Hf O Hf Hf O O O O O O O Hf Hf Hf O O O Hf O O O O Hf O O O O O Hf Hf O O O O Hf O O O Hf Hf O O Hf Hf O O O Hf O Hf O O Hf Hf O Hf O Hf O O O O O Tc Tc Tc O O Tc O O O O O O O Ba O Ba Tc O O O O O O O O O O O Tc", "tags": "1111110101100110011011001100011111101000000011001010110101000101010000002122121222221111211211111221122111122212122222112121221122222111112122111111111111111111111111111111111", "positions_angstrom": [[0.184, 3.718, 13.315], [4.439, 6.585, 12.865], [9.516, 10.284, 10.903], [1.458, 0.336, 9.809], [10.175, 4.866, 10.967], [10.051, 0.972, 13.237], [4.453, 9.65, 6.851], [1.149, 4.986, 16.696], [8.537, 1.467, 6.402], [8.698, 6.998, 10.871], [3.512, 5.462, 12.062], [7.376, 3.233, 5.089], [0.946, 4.693, 7.091], [3.572, 2.329, 12.436], [5.777, 0.073, 10.653], [6.876, 3.673, 9.012], [5.668, 2.308, 6.614], [5.885, 0.158, 12.273], [1.717, 1.894, 10.198], [7.638, 4.477, 6.13], [7.612, 4.661, 10.074], [6.962, 2.124, 9.511], [7.037, 1.801, 5.874], [3.736, 7.984, 8.91], [0.606, 2.195, 12.865], [10.431, 10.296, 9.588], [4.227, 7.091, 6.503], [0.634, 2.072, 6.682], [2.06, 8.692, 6.984], [9.128, 8.841, 12.929], [3.929, 3.936, 12.521], [3.852, 5.782, 10.47], [7.48, 0.413, 12.619], [0.559, 2.253, 11.254], [9.824, 6.281, 13.089], [10.15, 5.696, 7.115], [8.697, 7.323, 12.49], [1.544, 3.213, 7.42], [5.978, 0.838, 9.261], [6.539, 0.26, 5.497], [0.088, 8.867, 8.816], [5.784, 6.479, 8.48], [7.687, 3.846, 7.628], [4.573, 2.698, 7.74], [5.66, 7.618, 12.42], [4.732, 6.924, 9.665], [0.469, 8.68, 7.234], [9.09, 5.178, 5.989], [5.642, 7.624, 10.794], [5.279, 3.87, 8.655], [5.442, 9.189, 12.854], [10.352, 9.984, 6.459], [3.162, 2.064, 10.885], [9.038, 10.407, 12.454], [9.738, 0.863, 8.589], [0.298, 5.121, 12.455], [5.798, 6.813, 6.872], [8.986, 5.578, 10.118], [4.536, 1.378, 8.696], [9.944, 0.983, 6.989], [3.575, 8.362, 7.321], [7.13, 7.124, 12.942], [6.461, 5.6, 6.043], [2.192, 1.968, 13.294], [6.073, 9.755, 6.714], [4.858, 1.359, 12.765], [9.519, 5.755, 8.608], [6.605, 8.215, 6.562], [3.15, 3.108, 7.079], [6.627, 10.364, 8.13], [1.504, 2.949, 9.008], [10.481, 7.232, 6.717], [4.668, 1.346, 25.094], [0.012, 10.4, 18.729], [1.166, 8.067, 26.483], [1.163, 9.321, 24.9], [2.989, 7.758, 19.837], [6.415, 5.482, 25.383], [4.342, 10.125, 20.951], [1.168, 6.595, 25.095], [6.414, 4.108, 26.853], [8.162, 9.323, 24.9], [9.916, 5.484, 25.383], [4.668, 2.815, 26.485], [8.121, 1.135, 21.947], [1.181, 3.955, 22.75], [8.297, 9.697, 22.596], [1.593, 4.977, 21.059], [8.165, 6.598, 25.093], [6.39, 7.13, 19.514], [2.961, 0.047, 23.2], [1.169, 4.07, 24.903], [6.118, 2.761, 22.466], [4.936, 7.619, 21.579], [4.578, 3.886, 22.821], [2.908, 6.508, 21.582], [4.917, 8.576, 19.602], [2.918, 1.668, 26.911], [2.915, 4.109, 26.861], [10.145, 2.791, 22.626], [1.041, 9.113, 22.836], [9.911, 1.669, 26.91], [2.918, 6.919, 26.911], [2.238, 9.416, 17.904], [0.678, 2.364, 17.56], [6.449, 6.005, 21.455], [2.863, 2.702, 22.569], [6.415, 9.359, 26.858], [8.166, 1.351, 25.084], [4.666, 6.598, 25.092], [7.932, 0.437, 17.161], [9.913, 0.233, 25.384], [2.86, 1.111, 21.269], [6.414, 6.917, 26.91], [9.916, 6.919, 26.909], [4.672, 9.322, 24.898], [4.663, 4.07, 24.902], [2.915, 0.233, 25.383], [2.918, 5.28, 23.294], [10.048, 0.027, 23.302], [1.165, 1.346, 25.1], [4.543, 9.219, 22.813], [4.667, 8.067, 26.483], [2.806, 7.992, 22.964], [2.916, 9.36, 26.852], [8.166, 2.817, 26.479], [1.099, 8.651, 19.592], [6.361, 10.068, 23.234], [8.166, 4.075, 24.897], [6.42, 1.666, 26.908], [8.165, 8.068, 26.484], [9.914, 4.111, 26.854], [6.418, 0.23, 25.382], [7.66, 7.506, 22.052], [9.806, 8.114, 23.119], [9.539, 6.579, 21.896], [8.191, 2.975, 22.784], [10.211, 5.372, 23.278], [1.166, 2.819, 26.487], [1.489, 10.048, 21.016], [2.917, 5.481, 25.388], [9.911, 9.36, 26.855], [0.893, 7.464, 21.287], [5.259, 5.05, 18.245], [1.127, 2.052, 20.24], [0.424, 7.197, 18.33], [10.338, 6.01, 17.088], [0.035, 1.621, 18.938], [8.049, 8.144, 19.56], [3.818, 9.581, 15.545], [9.35, 8.997, 20.569], [6.43, 10.37, 16.623], [4.524, 5.089, 21.139], [9.723, 6.784, 15.74], [4.21, 3.444, 16.349], [4.402, 7.692, 17.561], [6.872, 9.406, 20.28], [8.063, 4.707, 21.652], [8.826, 6.559, 19.903], [6.376, 1.542, 19.971], [6.561, 4.89, 15.721], [2.807, 4.076, 18.74], [3.158, 8.538, 16.68], [5.809, 1.006, 15.549], [1.886, 5.582, 12.34], [5.4, 10.063, 18.13], [3.855, 2.118, 19.977], [8.37, 8.467, 17.97], [6.042, 5.399, 23.287], [6.674, 8.941, 15.774], [2.166, 7.448, 15.874], [9.13, 5.034, 17.739], [9.003, 2.255, 19.251], [6.643, 2.754, 17.588], [5.718, 4.043, 16.915]]}, "structure_after_r2SCAN": {"cell_angstrom": [10.5, 10.5, 32.0], "elements": "O O O O O O O O O O Si O O Si O Si O Si Si Si O O Si O Si Si O O O O O O O O O Si Si Si Si O O O O Si Si Si Si O O O O O O Si O Si Si Si O Si Si O O O Si O O O O O O O O O Hf O O Hf O O O O Hf Hf O Hf Hf O O O O O O O Hf Hf Hf O O O Hf O O O O Hf O O O O O Hf Hf O O O O Hf O O O Hf Hf O O Hf Hf O O O Hf O Hf O O Hf Hf O Hf O Hf O O O O O Tc Tc Tc O O Tc O O O O O O O Ba O Ba Tc O O O O O O O O O O O Tc", "tags": "1111110101100110011011001100011111101000000011001010110101000101010000002122121222221111211211111221122111122212122222112121221122222111112122111111111111111111111111111111111", "positions_angstrom": [[0.187, 3.714, 13.321], [4.439, 6.57, 12.86], [9.526, 10.288, 10.902], [1.459, 0.336, 9.808], [10.168, 4.866, 10.979], [10.046, 0.97, 13.231], [4.453, 9.65, 6.851], [1.106, 5.998, 16.959], [8.537, 1.467, 6.402], [8.703, 6.989, 10.878], [3.508, 5.454, 12.053], [7.376, 3.233, 5.089], [0.946, 4.693, 7.091], [3.572, 2.319, 12.432], [5.768, 0.065, 10.649], [6.876, 3.673, 9.012], [5.668, 2.308, 6.614], [5.879, 0.141, 12.263], [1.719, 1.892, 10.192], [7.638, 4.477, 6.13], [7.611, 4.661, 10.077], [6.96, 2.123, 9.514], [7.037, 1.801, 5.874], [3.736, 7.984, 8.91], [0.602, 2.194, 12.859], [10.432, 10.296, 9.582], [4.227, 7.091, 6.503], [0.634, 2.072, 6.682], [2.06, 8.692, 6.984], [9.114, 8.837, 12.913], [3.927, 3.926, 12.512], [3.846, 5.779, 10.466], [7.473, 0.406, 12.607], [0.57, 2.26, 11.255], [9.813, 6.271, 13.121], [10.15, 5.696, 7.115], [8.695, 7.314, 12.491], [1.544, 3.213, 7.42], [5.978, 0.838, 9.261], [6.539, 0.26, 5.497], [0.088, 8.867, 8.816], [5.784, 6.479, 8.48], [7.687, 3.846, 7.628], [4.573, 2.698, 7.74], [5.656, 7.603, 12.415], [4.729, 6.92, 9.66], [0.469, 8.68, 7.234], [9.09, 5.178, 5.989], [5.641, 7.614, 10.793], [5.279, 3.87, 8.655], [5.438, 9.174, 12.856], [10.352, 9.984, 6.459], [3.163, 2.053, 10.886], [9.031, 10.403, 12.443], [9.738, 0.863, 8.589], [0.294, 5.119, 12.46], [5.798, 6.813, 6.872], [8.986, 5.572, 10.116], [4.536, 1.378, 8.696], [9.944, 0.983, 6.989], [3.575, 8.362, 7.321], [7.127, 7.109, 12.945], [6.461, 5.6, 6.043], [2.191, 1.962, 13.293], [6.073, 9.755, 6.714], [4.852, 1.338, 12.78], [9.519, 5.755, 8.608], [6.605, 8.215, 6.562], [3.15, 3.108, 7.079], [6.627, 10.364, 8.13], [1.504, 2.949, 9.008], [10.481, 7.232, 6.717], [4.542, 2.203, 25.36], [-0.009, 11.293, 18.902], [1.039, 8.924, 26.749], [1.037, 10.178, 25.166], [2.926, 8.602, 20.088], [6.288, 6.34, 25.649], [4.198, 10.985, 21.2], [1.042, 7.453, 25.362], [6.288, 4.965, 27.119], [8.036, 10.18, 25.166], [9.789, 6.342, 25.649], [4.541, 3.673, 26.751], [7.968, 2.027, 22.257], [1.055, 4.818, 23.034], [8.164, 10.593, 22.858], [1.406, 5.892, 21.36], [8.039, 7.456, 25.359], [6.353, 8.017, 19.796], [2.84, 0.931, 23.46], [1.042, 4.927, 25.169], [6.02, 3.71, 22.67], [4.842, 8.503, 21.863], [4.444, 4.759, 23.085], [2.778, 7.384, 21.849], [4.86, 9.477, 19.87], [2.791, 2.525, 27.177], [2.789, 4.966, 27.128], [10.028, 3.661, 22.809], [0.906, 10.006, 23.078], [9.784, 2.526, 27.176], [2.791, 7.777, 27.177], [2.36, 10.417, 18.219], [0.373, 3.344, 17.782], [6.3, 6.879, 21.723], [2.731, 3.581, 22.867], [6.288, 10.217, 27.124], [8.04, 2.208, 25.351], [4.539, 7.455, 25.358], [7.84, 1.488, 17.652], [9.787, 1.09, 25.65], [2.764, 2.002, 21.538], [6.288, 7.774, 27.176], [9.789, 7.776, 27.175], [4.545, 10.179, 25.164], [4.536, 4.928, 25.168], [2.789, 1.091, 25.649], [2.79, 6.167, 23.562], [9.924, 0.898, 23.561], [1.038, 2.203, 25.366], [4.413, 10.096, 23.076], [4.541, 8.924, 26.749], [2.664, 8.879, 23.203], [2.789, 10.217, 27.118], [8.039, 3.674, 26.745], [1.132, 9.567, 19.796], [6.229, 10.92, 23.499], [8.039, 4.932, 25.163], [6.294, 2.523, 27.174], [8.038, 8.925, 26.75], [9.788, 4.968, 27.12], [6.291, 1.088, 25.648], [7.607, 8.381, 22.17], [9.698, 8.964, 23.354], [9.473, 7.417, 22.142], [8.086, 3.883, 23.037], [10.066, 6.22, 23.556], [1.039, 3.676, 26.753], [1.38, 10.954, 21.256], [2.79, 6.338, 25.654], [9.784, 10.218, 27.122], [0.759, 8.396, 21.472], [5.05, 5.996, 18.734], [1.138, 2.942, 20.368], [0.361, 8.326, 18.392], [10.335, 7.131, 17.128], [-0.072, 2.501, 19.173], [7.981, 9.056, 19.912], [3.941, 10.553, 15.828], [9.169, 10.071, 20.849], [6.426, 11.363, 16.938], [4.374, 5.984, 21.433], [9.94, 7.867, 15.68], [4.195, 4.305, 16.851], [4.396, 8.584, 17.832], [6.717, 10.302, 20.576], [7.965, 5.636, 21.866], [8.927, 7.563, 20.078], [6.299, 2.455, 20.204], [6.229, 6.138, 16.154], [2.654, 4.92, 19.001], [3.228, 9.528, 16.947], [5.755, 2.084, 16.004], [1.883, 5.573, 12.341], [5.336, 10.949, 18.381], [3.821, 3.065, 20.357], [8.18, 9.44, 18.3], [5.937, 6.29, 23.556], [6.813, 10.069, 15.945], [2.197, 8.497, 16.124], [8.986, 6.304, 17.691], [8.936, 3.061, 19.72], [6.797, 4.006, 17.926], [5.625, 5.122, 17.351]]}, "run_times": ["melt and quench of 2 cells with the learned potential PET-MAD, 64 runs (175 atoms): 2,248 to 10,662 s each on 4 vCPUs (AMD EPYC, Intel Xeon).", "r²SCAN relaxation, 127 runs (175 atoms): 218 to 2,602 s each on 16 vCPUs (AMD EPYC, Intel Xeon).", "HSE06 single point, 2 runs (175 atoms): 895 to 1,028 s each on 16 vCPUs (AMD EPYC)."]}